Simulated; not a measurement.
{"series": "Core levels after a step on hydroxylated wurtzite ZnO(0001), with 5.6 bridging OH per nm²: M(NMe₂)₃ binds at O–H and loses NMe₂ as HNMe₂", "what_changes": "the central atom M", "about": "These values are gathered from the members' own records, and the series may have further members that aren't given here. A pair of members is compared in the methods that have both. The methods disagree on it if two put it in opposite orders, each by more than any stated margin, and it's otherwise too close to tell if one is within that margin. Signs are counted likewise. A percentage is null where the mean size is within the margin. Agreement between methods doesn't show that they're right.", "quantities": [{"quantity": "N 1s binding energy from the clean face's vacuum level, in eV", "methods_and_checks": ["Plane-wave PAW DFT in VASP 6.6.1, as the difference of total energies with and without a core hole, corrected on a surface for the hole's periodic images. Each functional takes the same structure, which r²SCAN+rVV10 in our DFT code relaxed, mostly from a learned potential's proposal. Each element's binding energies are tied to one measured line, so the functionals' agreement on their size shows little, and it's their changes between members that test them. The runs have a frozen core, and on our test molecules r²SCAN's 2p shifts of Al, Si, P and S were on average 6 to 7% larger than all-electron PySCF's, by up to 0.6 eV, and some metals' were off by as large a share or more. A small shift whose initial- and final-state parts nearly cancel can be off by a larger one. A member with unlike atoms of an element gives the sort that its note names. Unless the quantity names an element, that atom can be of another element from one member to the next, as the one that binds comes first. Outside metals each face has its own zero, its vacuum level, so a change of binding energy between faces includes that of their potentials, and spectra wouldn't show it as it stands. Members can differ in their site and coverage, and their own records have the known errors."], "members": [{"member": "Ga (monomer)", "note": "1s of N in C4H12GaN2, bonded to 2 C and Ga, and to Zn of the surface; its own record has a doubt; its sort is unchecked against measurements", "r²SCAN": 401.66, "HSE06": 401.68, "PBEsol": 401.89}, {"member": "In (monomer)", "note": "1s of N in C4H12InN2, bonded to 2 C and In, and to Zn of the surface; its own record has a doubt; its sort is unchecked against measurements", "r²SCAN": 401.29, "HSE06": 401.32, "PBEsol": 401.56}], "agreement": {"margin": 0.1, "all methods": {"on_each_member's_sign": {"agree": 2, "disagree": 0}, "on_each_pair's_order": {"agree": 1, "disagree": 0}}, "HSE06 against r²SCAN": {"on_each_member's_sign": {"agree": 2, "disagree": 0}, "on_each_pair's_order": {"agree": 1, "disagree": 0}, "mean_difference": 0.025, "mean_absolute_difference_as_percent_of_the_mean_size": 0.0, "mean_absolute_difference_in_changes_between_members_as_percent_of_their_mean_size": 2.7}, "PBEsol against r²SCAN": {"on_each_member's_sign": {"agree": 2, "disagree": 0}, "on_each_pair's_order": {"agree": 1, "disagree": 0}, "mean_difference": 0.25, "mean_absolute_difference_as_percent_of_the_mean_size": 0.1, "mean_absolute_difference_in_changes_between_members_as_percent_of_their_mean_size": 10.8}}}, {"quantity": "C 1s binding energy from the clean face's vacuum level, in eV", "methods_and_checks": ["Plane-wave PAW DFT in VASP 6.6.1, as the difference of total energies with and without a core hole, corrected on a surface for the hole's periodic images. Each functional takes the same structure, which r²SCAN+rVV10 in our DFT code relaxed, mostly from a learned potential's proposal. Each element's binding energies are tied to one measured line, so the functionals' agreement on their size shows little, and it's their changes between members that test them. The runs have a frozen core, and on our test molecules r²SCAN's 2p shifts of Al, Si, P and S were on average 6 to 7% larger than all-electron PySCF's, by up to 0.6 eV, and some metals' were off by as large a share or more. A small shift whose initial- and final-state parts nearly cancel can be off by a larger one. A member with unlike atoms of an element gives the sort that its note names. Unless the quantity names an element, that atom can be of another element from one member to the next, as the one that binds comes first. Outside metals each face has its own zero, its vacuum level, so a change of binding energy between faces includes that of their potentials, and spectra wouldn't show it as it stands. Members can differ in their site and coverage, and their own records have the known errors."], "members": [{"member": "Ga (monomer)", "note": "1s of C in C4H12GaN2, bonded to 3 H and N; the mean of 2 at 288.48 and 2 at 288.78 in r²SCAN; its own record has a doubt; its sort is unchecked against measurements", "r²SCAN": 288.63, "HSE06": 288.64, "PBEsol": 288.66}, {"member": "In (monomer)", "note": "1s of C in C4H12InN2, bonded to 3 H and N; the mean of 2 at 288.42 and 2 at 288.76 in r²SCAN; its own record has a doubt; its sort is unchecked against measurements", "r²SCAN": 288.59, "HSE06": 288.59, "PBEsol": 288.67}], "agreement": {"margin": 0.1, "all methods": {"on_each_member's_sign": {"agree": 2, "disagree": 0}, "on_each_pair's_order": {"agree": 0, "disagree": 0, "too_close_to_tell": 1}}, "HSE06 against r²SCAN": {"on_each_member's_sign": {"agree": 2, "disagree": 0}, "on_each_pair's_order": {"agree": 0, "disagree": 0, "too_close_to_tell": 1}, "mean_difference": 0.005, "mean_absolute_difference_as_percent_of_the_mean_size": 0.0, "mean_absolute_difference_in_changes_between_members_as_percent_of_their_mean_size": null}, "PBEsol against r²SCAN": {"on_each_member's_sign": {"agree": 2, "disagree": 0}, "on_each_pair's_order": {"agree": 0, "disagree": 0, "too_close_to_tell": 1}, "mean_difference": 0.055, "mean_absolute_difference_as_percent_of_the_mean_size": 0.0, "mean_absolute_difference_in_changes_between_members_as_percent_of_their_mean_size": null}}}, {"quantity": "shift from the substrate's own line, of a surface atom that the species has changed, in eV", "methods_and_checks": ["Plane-wave PAW DFT in VASP 6.6.1, as the difference of total energies with and without a core hole, corrected on a surface for the hole's periodic images. Each functional takes the same structure, which r²SCAN+rVV10 in our DFT code relaxed, mostly from a learned potential's proposal. Each element's binding energies are tied to one measured line, so the functionals' agreement on their size shows little, and it's their changes between members that test them. The runs have a frozen core, and on our test molecules r²SCAN's 2p shifts of Al, Si, P and S were on average 6 to 7% larger than all-electron PySCF's, by up to 0.6 eV, and some metals' were off by as large a share or more. A small shift whose initial- and final-state parts nearly cancel can be off by a larger one. A member with unlike atoms of an element gives the sort that its note names. Unless the quantity names an element, that atom can be of another element from one member to the next, as the one that binds comes first. Outside metals each face has its own zero, its vacuum level, so a change of binding energy between faces includes that of their potentials, and spectra wouldn't show it as it stands. Members can differ in their site and coverage, and their own records have the known errors."], "members": [{"member": "Ga (monomer)", "note": "1s of surface O bonded to Zn, and to Ga of the species; its own record has a doubt; its sort is unchecked against measurements. Its polar slab has a field that, by a PBEsol test of one ending, lowers the top's lines against the substrate's own by roughly 0.2 eV, which can be most of a shift.", "r²SCAN": -1.29, "HSE06": -1.28, "PBEsol": -1.26}, {"member": "In (monomer)", "note": "1s of surface O bonded to Zn, and to In of the species; its own record has a doubt; its sort is unchecked against measurements. Its polar slab has a field that, by a PBEsol test of one ending, lowers the top's lines against the substrate's own by roughly 0.2 eV, which can be most of a shift.", "r²SCAN": -1.69, "HSE06": -1.68, "PBEsol": -1.59}], "agreement": {"margin": 0.1, "all methods": {"on_each_member's_sign": {"agree": 2, "disagree": 0}, "on_each_pair's_order": {"agree": 1, "disagree": 0}}, "HSE06 against r²SCAN": {"on_each_member's_sign": {"agree": 2, "disagree": 0}, "on_each_pair's_order": {"agree": 1, "disagree": 0}, "mean_difference": 0.01, "mean_absolute_difference_as_percent_of_the_mean_size": 0.7, "mean_absolute_difference_in_changes_between_members_as_percent_of_their_mean_size": 0.0}, "PBEsol against r²SCAN": {"on_each_member's_sign": {"agree": 2, "disagree": 0}, "on_each_pair's_order": {"agree": 1, "disagree": 0}, "mean_difference": 0.065, "mean_absolute_difference_as_percent_of_the_mean_size": 4.4, "mean_absolute_difference_in_changes_between_members_as_percent_of_their_mean_size": 17.5}}}]}